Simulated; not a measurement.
{"formula": "Co4RuGa5", "space_group": "P4/mmm", "property": "electric field gradients and quadrupole couplings", "method": {"name": "r²SCAN", "program": "dft", "known_error": "In our tests on 74 crystals, none a known magnet or with a U, 83 quadrupole couplings lay typically 10% from the measured ones, but small ones can be far off, and in four salts with nearly degenerate d orbitals Fe's Mössbauer splittings were mostly 1.6 to 3 times too large."}, "notes": ["The gradients are for atoms at rest. Vzz is the tensor's principal value of largest size. A coupling is the size of eQVzz/h, for the isotope's tabulated quadrupole moment Q (Stone, IAEA, INDC(NDS)-0833, 2021). A site's number counts its element's sites in the structure's order.", "The gradients are those of the magnetic state, whose order, uneven filling of the orbitals or slight distortion can give a site a gradient or an asymmetry that the structure's symmetry forbids. Where it makes a site's atoms differ, the largest is given. An NQR line leaves out the hyperfine field of that order, which would split it.", "The remaining notes are on the crystal's structure and ground state.", "r²SCAN puts the magnetic metals Cr, Fe and Co too low in energy beside many of their compounds, so one that has been made can seem unstable, most of all where that element is among its competing phases.", "r²SCAN can give a metal moments that are too large, or that the real one lacks, and can choose the wrong order."], "caution": "Some of these results are doubtful; see the notes after them.", "structure": {"cell": {"a": 2.912, "c": 14.257}, "sites": [["Co", "2g", 0, 0, 0.2072], ["Co", "2g", 0, 0, 0.4023], ["Ru", "1a", 0, 0, 0], ["Ga", "1d", 0.5, 0.5, 0.5], ["Ga", "2h", 0.5, 0.5, 0.1065], ["Ga", "2h", 0.5, 0.5, 0.3033]], "relaxed_in": "r²SCAN", "starting_structure": "a calculated one from the Alexandria database"}, "values": {"sites": {"Co1": {"Vzz_1e21_V_per_m2": -1.67, "asymmetry": 0.83, "isotope": "59Co", "quadrupole_coupling_size_MHz": 16.9, "highest_NQR_line_MHz": 3.36}, "Co2": {"Vzz_1e21_V_per_m2": -2.72, "asymmetry": 0.87, "isotope": "59Co", "quadrupole_coupling_size_MHz": 27.6, "highest_NQR_line_MHz": 5.44}, "Ru": {"Vzz_1e21_V_per_m2": -3.83, "asymmetry": 0.82, "isotope": "101Ru", "quadrupole_coupling_size_MHz": 42.6, "highest_NQR_line_MHz": 11.6}, "Ga1": {"Vzz_1e21_V_per_m2": -0.82, "asymmetry": 0.09, "Vzz_axis": "at right angles to c", "isotope": "69Ga", "quadrupole_coupling_size_MHz": 3.4, "highest_NQR_line_MHz": 1.7}, "Ga2": {"Vzz_1e21_V_per_m2": -0.29, "asymmetry": 0.16, "Vzz_axis": "at right angles to c", "isotope": "69Ga", "quadrupole_coupling_size_MHz": 1.18, "highest_NQR_line_MHz": 0.593}, "Ga3": {"Vzz_1e21_V_per_m2": -0.86, "asymmetry": 0.24, "Vzz_axis": "at right angles to c", "isotope": "69Ga", "quadrupole_coupling_size_MHz": 3.58, "highest_NQR_line_MHz": 1.81}}}, "ground_state": {"method": "r²SCAN", "program": "dft", "energy_above_hull_meV_per_atom": 34, "magnetic_order": "antiferromagnetic"}, "notes_on_the_results": {"notes": ["At Ga2, a coarser mesh of k-points changes the gradient by 8%.", "By Löwdin's projections, Ga1's p orbital along the axis of Vzz holds 0.83 electrons, and the two across it 0.81 each on average; Ga2's p orbital along the axis of Vzz holds 0.77 electrons, and the two across it 0.76 each on average; Ga3's p orbital along the axis of Vzz holds 0.83 electrons, and the two across it 0.81 each on average. These counts move charge from anions to cations, so they compare only between sites with like neighbours, and to about 0.03 electron. In our tests an imbalance of under 0.2 electron followed the gradient poorly.", "At Co1, Co2 and Ru, a coarser mesh of k-points may change the gradient by up to a quarter, or by 0.04 × 10²¹ V/m² where it is small.", "Where the asymmetry is near 1, Vzz's sign and axis say little.", "The remaining notes are on the crystal's structure and ground state.", "In its magnetic order, a distortion strains the crystal by up to 1.5%, which is averaged out in the structure that is given."]}, "run_times": {"this_property": ["r²SCAN single point with electric field gradients, 2 runs (20 atoms, spin-polarised): 1.9 min (378 k-points) and 3.2 min (768 k-points) on 16 vCPUs (AMD EPYC).", "r²SCAN single point (20 atoms, 392 k-points, spin-polarised): 2.7 min on 16 vCPUs (AMD EPYC).", "Together these used 2.1 vCPU-hours."]}}